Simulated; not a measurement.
{"title": "The residual resistivity of amorphous Ti36Si54O10", "composition, at.%": {"Ti": 35.7, "Si": 54.3, "O": 10.0}, "series": ["The residual resistivity of amorphous Ti–Si–O with Ti:Si about 2:3", "The residual resistivity of amorphous Ti–Si–O with about 10 at.% O"], "method": "The Kubo–Greenwood formula, summed by our own script on the levels and velocities of plane-wave PAW DFT in VASP 6.6.1, in r²SCAN, PBEsol and LDA, all on structures that PBEsol relaxed at 520 eV on 2×2×2 k-points. Each method has one self-consistent run on each cell, on 8 other inequivalent k-points, at 400 eV, with a Gaussian smearing of 0.1 eV and the PBE PAW datasets O, Si and Ti_pv. The runs have no spin, and no moments were tried. A periodic cell conducts perfectly by itself, so each one's conductivity, as a mean over directions, was summed with an added scattering rate η of 0.1 to 0.5 eV (a Lorentzian's half width), and fitted to 1/(ρ + aη) + cη. The result is the cells' mean ρ, and the extrapolation is our own. The atoms are at rest, so it leaves out phonons, as well as grain boundaries, surfaces, spin–orbit coupling and localisation beyond the cell.", "structures found by": "Three glasses of 140 atoms in a cube were quenched on the learned potential PET-MAD-XS, which has no spin, with every mass set to 40 u. Each random packing was held at 3200 K for 4 ps, cooled to 960 K at a fixed volume, in 20 ps, and then further at zero pressure. The learned potential PET-MAD relaxed its atoms, and PBEsol then relaxed those and its volume. That is a far faster quench than any real one, and a deposited film may be less dense, differently ordered, partly crystalline or of several phases.", "our tests": "We haven't tested the size of the glass's cell, or the speed of its quench.", "lab check": "This method missed its lab check on glasses. r²SCAN (or PBEsol, for one with moments) was off by a factor of 1.5 on average, where our limit for passing is 1.35, against the measured resistivities of 14 amorphous alloys of transition metals with Si, Al or N. It was too low for 12 of them, and sevenfold too low for the richest in Si. It also put two of Ti with Si in the wrong order, among three pairs that differ only in composition. All were of two elements, only one had N, and none had Cu, Ru, Rh, Ir, B, C, O or two transition metals.", "doubts": ["In our lab check, glasses with 65% of Si or more came out too low, by up to sevenfold.", "Some of these results are doubtful; see the notes after them."], "results": {"r²SCAN": {"the residual resistivity, in µΩ·cm": 196, "the same from each cell alone, µΩ·cm": [190, 192, 207], "the same from η of 0.2 to 0.6 eV, µΩ·cm": 193, "states at the Fermi level, per eV and atom": 0.47}, "PBEsol": {"the residual resistivity, in µΩ·cm": 188, "the same from each cell alone, µΩ·cm": [180, 189, 196], "the same from η of 0.2 to 0.6 eV, µΩ·cm": 186, "states at the Fermi level, per eV and atom": 0.51}, "LDA": {"the residual resistivity, in µΩ·cm": 188, "the same from each cell alone, µΩ·cm": [180, 189, 196], "the same from η of 0.2 to 0.6 eV, µΩ·cm": 186, "states at the Fermi level, per eV and atom": 0.52}}, "the methods' range, as % of their mean": 4, "each element's rough share of the states at the Fermi level within the atoms' spheres, in r²SCAN, %": {"Ti": 83, "Si": 15, "O": 2}, "the relaxed cells, in PBEsol": {"density, g/cm³": 3.97, "shortest and typical distance from an atom of the first element to the nearest of the second, Å": {"O–O": [2.44, 2.57], "O–Ti": [1.88, 1.95], "O–Si": [1.71, 2.96], "Ti–Ti": [2.72, 2.94], "Ti–Si": [2.41, 2.54], "Si–Si": [2.26, 2.41]}}, "the first cell": {"vectors, Å": [[12.564, 0.0, 0.0], [0.0, 12.564, 0.0], [0.0, 0.0, 12.564]], "atoms, Å": [["O", 11.07, 7.01, 12.36], ["O", 0.98, 6.15, 12.0], ["O", 3.78, 4.81, 5.85], ["O", 11.92, 5.01, 1.17], ["O", 9.93, 9.58, 11.52], ["O", 4.84, 3.13, 8.29], ["O", 10.26, 11.4, 9.45], ["O", 5.44, 7.33, 2.45], ["O", 8.66, 7.66, 9.81], ["O", 3.1, 4.33, 9.82], ["O", 2.43, 3.17, 7.69], ["O", 4.95, 2.53, 5.8], ["O", 7.48, 8.44, 11.9], ["O", 11.53, 10.96, 0.92], ["Si", 2.61, 8.97, 2.54], ["Si", 9.23, 8.36, 1.86], ["Si", 0.79, 9.38, 11.42], ["Si", 4.08, 11.69, 3.09], ["Si", 0.06, 8.29, 2.37], ["Si", 12.56, 3.19, 11.27], ["Si", 8.99, 12.33, 1.67], ["Si", 6.83, 10.09, 6.84], ["Si", 1.85, 0.06, 8.38], ["Si", 6.46, 0.04, 11.48], ["Si", 8.38, 5.77, 0.81], ["Si", 0.08, 1.68, 3.78], ["Si", 1.55, 12.45, 3.02], ["Si", 2.47, 2.57, 12.11], ["Si", 12.34, 1.46, 8.27], ["Si", 6.72, 4.8, 4.43], ["Si", 12.25, 4.86, 9.3], ["Si", 6.33, 4.24, 12.32], ["Si", 5.27, 9.83, 8.79], ["Si", 12.39, 6.79, 4.36], ["Si", 3.29, 10.03, 0.53], ["Si", 10.12, 1.96, 3.79], ["Si", 7.84, 1.22, 3.52], ["Si", 7.58, 0.17, 9.25], ["Si", 10.97, 9.53, 6.92], ["Si", 5.18, 6.36, 11.72], ["Si", 8.82, 0.3, 11.72], ["Si", 3.25, 0.8, 10.73], ["Si", 10.57, 3.22, 7.98], ["Si", 11.58, 7.32, 8.2], ["Si", 6.59, 0.57, 7.11], ["Si", 5.93, 8.62, 11.17], ["Si", 8.3, 6.48, 3.2], ["Si", 9.89, 2.04, 1.26], ["Si", 9.8, 10.64, 5.08], ["Si", 8.74, 3.91, 5.44], ["Si", 8.16, 2.37, 8.28], ["Si", 3.02, 8.01, 4.79], ["Si", 5.94, 5.85, 8.11], ["Si", 7.33, 7.85, 5.47], ["Si", 10.97, 12.43, 6.44], ["Si", 11.38, 2.19, 5.87], ["Si", 9.43, 7.62, 6.96], ["Si", 1.54, 10.73, 6.85], ["Si", 7.73, 11.86, 5.25], ["Si", 12.01, 11.74, 4.17], ["Si", 2.04, 2.52, 4.94], ["Si", 0.66, 2.03, 0.96], ["Si", 3.09, 7.4, 7.13], ["Si", 0.09, 9.14, 9.17], ["Si", 1.01, 5.97, 7.42], ["Si", 8.23, 5.41, 7.27], ["Si", 3.59, 5.82, 0.9], ["Si", 3.51, 12.14, 5.71], ["Si", 12.5, 4.24, 4.74], ["Si", 1.94, 6.51, 2.75], ["Si", 7.37, 10.44, 9.75], ["Si", 8.66, 3.58, 12.5], ["Si", 7.85, 9.35, 3.58], ["Si", 12.2, 9.37, 4.43], ["Si", 7.66, 4.51, 9.46], ["Si", 5.15, 2.25, 11.7], ["Si", 1.89, 7.44, 9.21], ["Si", 2.14, 4.02, 2.87], ["Si", 6.18, 2.96, 2.84], ["Si", 4.14, 11.91, 8.21], ["Si", 3.6, 1.57, 2.93], ["Si", 3.18, 8.5, 11.21], ["Si", 10.36, 5.25, 4.13], ["Si", 9.86, 3.43, 10.36], ["Si", 0.41, 0.48, 10.4], ["Si", 11.22, 1.35, 11.94], ["Si", 5.63, 10.18, 0.91], ["Si", 5.22, 0.09, 1.03], ["Si", 1.98, 11.41, 11.39], ["Si", 5.52, 10.92, 4.96], ["Ti", 9.7, 6.07, 9.22], ["Ti", 2.72, 0.26, 0.83], ["Ti", 11.33, 8.96, 0.33], ["Ti", 4.68, 10.93, 11.08], ["Ti", 8.15, 10.39, 12.31], ["Ti", 2.46, 10.07, 9.15], ["Ti", 11.65, 0.25, 1.79], ["Ti", 4.52, 7.51, 9.34], ["Ti", 3.48, 4.88, 7.82], ["Ti", 5.57, 0.99, 4.74], ["Ti", 1.86, 2.64, 9.54], ["Ti", 6.03, 5.55, 2.03], ["Ti", 6.78, 11.5, 2.77], ["Ti", 11.68, 3.56, 2.44], ["Ti", 2.02, 10.45, 4.46], ["Ti", 0.88, 10.56, 1.37], ["Ti", 7.34, 8.06, 8.32], ["Ti", 4.29, 3.66, 4.35], ["Ti", 10.97, 11.44, 11.44], ["Ti", 9.04, 11.32, 7.67], ["Ti", 10.73, 5.03, 12.12], ["Ti", 3.64, 1.75, 7.05], ["Ti", 12.29, 7.05, 10.77], ["Ti", 2.65, 5.79, 11.0], ["Ti", 10.42, 10.38, 2.63], ["Ti", 8.91, 1.46, 6.05], ["Ti", 4.21, 3.36, 1.18], ["Ti", 0.75, 8.33, 6.49], ["Ti", 2.08, 5.63, 5.13], ["Ti", 8.7, 3.89, 2.64], ["Ti", 9.99, 7.93, 4.54], ["Ti", 6.85, 8.01, 1.22], ["Ti", 10.9, 6.48, 1.93], ["Ti", 5.1, 8.96, 3.34], ["Ti", 10.02, 0.94, 9.43], ["Ti", 12.03, 11.45, 8.48], ["Ti", 5.32, 1.42, 9.29], ["Ti", 5.09, 4.3, 10.02], ["Ti", 9.91, 9.27, 9.45], ["Ti", 7.53, 2.28, 10.7], ["Ti", 10.94, 5.41, 6.6], ["Ti", 0.61, 3.54, 7.11], ["Ti", 1.72, 7.68, 0.53], ["Ti", 9.25, 7.55, 11.68], ["Ti", 6.35, 3.44, 6.94], ["Ti", 1.2, 4.6, 0.62], ["Ti", 4.05, 9.67, 6.57], ["Ti", 0.84, 0.47, 5.92], ["Ti", 5.01, 6.41, 5.75], ["Ti", 7.28, 1.62, 0.91]]}, "notes_on_the_results": {"doubts": ["A relaxation stopped early, with forces of up to 0.09 eV/Å and pressures of up to 0.1 GPa."]}, "run_times": ["melting and quenching, on the learned potential PET-MAD-XS, 3 runs (140 atoms): 765 to 1,173 s each on 4 vCPUs (AMD EPYC, Intel Xeon).", "relaxations with the learned potential PET-MAD, and not DFT, 3 runs (140 atoms): 45 to 75 s each on 4 vCPUs (AMD EPYC).", "PBEsol relaxation, in VASP, 9 runs (140 atoms): 292 to 3,463 s each on 32 vCPUs (AMD EPYC, Intel Xeon).", "r²SCAN single point with optical matrix elements, in VASP, 3 runs (140 atoms): 1,224 to 1,575 s each on 32 vCPUs (AMD EPYC, Intel Xeon).", "PBEsol single point with optical matrix elements, in VASP, 3 runs (140 atoms): 801 to 945 s each on 32 vCPUs (AMD EPYC).", "LDA single point with optical matrix elements, in VASP, 3 runs (140 atoms): 592 to 897 s each on 32 vCPUs (Intel Xeon)."]}